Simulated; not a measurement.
{"formula": "Ru4H3BC12O12", "space_group": "Cm", "property": "orbital make-up of the electronic states", "method": {"name": "r²SCAN+rVV10, with Löwdin's projections of the states", "program": "our DFT code", "known_error": "In our tests on 61 crystals, our DFT code and VASP agreed within 0.05 eV on a centre and 1 point on a share nine times in ten, but another choice of orbitals often changes a share by 10 to 60% of itself, and typically moves a centre by 0.1 eV, or by 0.3 for an early metal's d and 0.7 for a metal's p."}, "notes": ["Our DFT code projects the states on free atoms' orbitals, made orthogonal by Löwdin's method, and our own script averages over energy, so counts and shares are approximate.", "A shell's centre is the mean energy of the middle 80% of its filled states, over all its element's atoms, and its marks are the means around their 10% and 90% points. Its count includes its share of the bonds, so a formally empty shell has one too.", "What a shell has below the lowest energy that is counted, as in the 2s bands of N, O and F, is left out, so its count can be short.", "Energies are from the valence-band top, and states are counted down to −12 eV. A shell may have gaps between its marks, so its centre is a mean and needn't be a level. Weight in a distant band can pull a mark far out, and the centre too.", "The shares of the highest filled and the lowest empty state are means over any states that are degenerate with them. Those within 0.3 eV can differ, since a flatter band nearby can outweigh that state.", "The rest of the states lies in shells that aren't named, such as most elements' outer s, or in no orbital, as between the atoms. Most metals' empty p shells aren't projected on, so their neighbours' counts and shares take in part of that weight.", "The remaining notes are on the crystal's structure and ground state.", "In a crystal of molecules, the gap in r²SCAN+rVV10 was typically 35 to 45% narrower than by G₀W₀ in our tests."], "values": {"filled_shells": {"Ru 4d": {"electrons_per_atom": 7.1, "centre_eV": -2.66, "lower_mark_eV": -7.0, "upper_mark_eV": -0.5}, "H 1s": {"electrons_per_atom": 1.0, "centre_eV": -4.26, "lower_mark_eV": -8.9, "upper_mark_eV": -1.6}, "B 2p": {"electrons_per_atom": 2.6, "centre_eV": -3.43, "lower_mark_eV": -6.6, "upper_mark_eV": -0.3}, "C 2p": {"electrons_per_atom": 2.1, "centre_eV": -5.85, "lower_mark_eV": -7.4, "upper_mark_eV": -3.2}, "O 2p": {"electrons_per_atom": 4.4, "centre_eV": -6.05, "lower_mark_eV": -8.7, "upper_mark_eV": -3.2}}, "shares_within_0.3_eV_of_the_valence_band_top_percent": {"Ru 4d": 51, "C 2p": 13, "O 2p": 11, "B 2p": 8, "the rest": 17}, "shares_within_0.3_eV_of_the_conduction_band_bottom_percent": {"Ru 4d": 37, "C 2p": 24, "O 2p": 11, "B 2p": 7, "H 1s": 1, "the rest": 21}, "shares_of_the_highest_filled_state_percent": {"Ru 4d": 52, "C 2p": 15, "O 2p": 10, "B 2p": 4, "the rest": 19}, "shares_of_the_lowest_empty_state_percent": {"Ru 4d": 42, "C 2p": 22, "O 2p": 11, "B 2p": 2, "the rest": 23}}, "structure": {"cell": {"a": 10.231, "b": 15.39, "c": 6.317, "beta": 112.22}, "sites": [["Ru", "2a", 0, 0, 0], ["Ru", "2a", 0.4412, 0, 0.2861], ["Ru", "4b", 0.2176, 0.0949, 0.3391], ["H", "2a", 0.1226, 0, 0.8659], ["H", "2a", 0.2107, 0, 0.5108], ["H", "2a", 0.3248, 0, 0.9979], ["B", "2a", 0.2211, 0, 0.0829], ["C", "2a", 0.5404, 0, 0.6062], ["C", "2a", 0.8981, 0, 0.1952], ["C", "4b", 0.0509, 0.4062, 0.2439], ["C", "4b", 0.0661, 0.1515, 0.3908], ["C", "4b", 0.2288, 0.178, 0.127], ["C", "4b", 0.3626, 0.145, 0.6], ["C", "4b", 0.388, 0.4085, 0.8159], ["O", "2a", 0.6011, 0, 0.8005], ["O", "2a", 0.8378, 0, 0.3154], ["O", "4b", 0.1174, 0.3493, 0.2254], ["O", "4b", 0.2368, 0.2236, -0.0105], ["O", "4b", 0.3157, 0.3554, 0.7069], ["O", "4b", 0.4471, 0.1781, 0.7528], ["O", "4b", 0.4788, 0.309, 0.4174]], "relaxed_in": "r²SCAN+rVV10", "starting_structure": "a measured one from the Crystallography Open Database"}, "ground_state": {"method": "r²SCAN+rVV10", "program": "our DFT code", "energy_above_hull_meV_per_atom": 326, "magnetic_order": "none"}, "notes_on_the_results": {"notes": ["The remaining notes are on the crystal's structure and ground state.", "Its volume ends 6% smaller than in the measured structure from which it began. The calculation leaves out thermal and zero-point expansion."]}, "run_times": {"this_property": ["Our DFT code, r²SCAN+rVV10 single point with density of states (32 atoms, 45 k-points, 490-point k-mesh for the density of states): 81 s on 16 vCPUs (AMD EPYC)."]}}